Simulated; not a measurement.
{"formula": "Mg2In2SeS4", "space_group": "P-3m1", "property": "infrared spectrum", "method": {"name": "r²SCAN+rVV10, from the harmonic vibrations at Γ and the Born charges, with the response to a field in r²SCAN", "program": "dft", "known_error": "In our tests of r²SCAN on 200 measured infrared and Raman lines of 41 crystals, half of the frequencies were within 1.6% and nine in ten within 7%, soft ones worst, but no intensity was compared with a measurement."}, "notes": ["By symmetry, the optical modes are 4A1g + 4Eg, seen in Raman spectra alone; and 4A2u + 4Eu, seen in infrared spectra alone.", "Only a few kinds of bond are examined in naming a mode's motion, so it may also stretch others.", "The lines are at their harmonic, transverse frequencies. Stability away from Γ wasn't calculated. Intensities are areas, averaged over directions and for a mole of the formula as it's written. A relative one has the largest as 100, and is null where symmetry forbids the line. Brackets give the direction of the field that is absorbed. Only the main shares of the kinetic energy are given."], "caution": "The crystal's structure or ground state is in some doubt; see the notes after the results.", "values": {"infrared_active_lines": 8, "strongest_line_cm-1": 246, "its_intensity_km_per_mol": 1749, "total_intensity_km_per_mol": 3188, "highest_polar_longitudinal_frequency_cm-1": 405, "lines": [{"frequency_cm-1": 30, "symmetry": "Eg", "relative_intensity": null, "raman_active": true, "kinetic_energy": "In 80%, S 20%"}, {"frequency_cm-1": 35, "symmetry": "Eu (⊥ c)", "relative_intensity": 0, "raman_active": false, "kinetic_energy": "In 33%, Se 26%, S 24%"}, {"frequency_cm-1": 75, "symmetry": "A1g", "relative_intensity": null, "raman_active": true, "kinetic_energy": "In 67%, S 31%"}, {"frequency_cm-1": 87, "symmetry": "Eg", "relative_intensity": null, "raman_active": true, "kinetic_energy": "S 65%, Mg 34%"}, {"frequency_cm-1": 113, "symmetry": "Eu (⊥ c)", "relative_intensity": 4, "raman_active": false, "kinetic_energy": "Se 56%, S 33%"}, {"frequency_cm-1": 136, "symmetry": "A2u (∥ c)", "relative_intensity": 0, "raman_active": false, "kinetic_energy": "Se 66%, In 18%"}, {"frequency_cm-1": 242, "symmetry": "A2u (∥ c)", "relative_intensity": 21, "raman_active": false, "kinetic_energy": "S 53%, Mg 32%"}, {"frequency_cm-1": 246, "symmetry": "Eu (⊥ c)", "relative_intensity": 100, "raman_active": false, "kinetic_energy": "Mg 61%, S 37%"}, {"frequency_cm-1": 249, "symmetry": "Eg", "relative_intensity": null, "raman_active": true, "kinetic_energy": "Mg 64%, S 35%"}, {"frequency_cm-1": 259, "symmetry": "Eu (⊥ c)", "relative_intensity": 31, "raman_active": false, "kinetic_energy": "S 79%, In 19%", "motion": "stretches In–S"}, {"frequency_cm-1": 261, "symmetry": "Eg", "relative_intensity": null, "raman_active": true, "kinetic_energy": "S 80%, In 18%", "motion": "stretches In–S"}, {"frequency_cm-1": 269, "symmetry": "A1g", "relative_intensity": null, "raman_active": true, "kinetic_energy": "S 78%, Mg 19%"}, {"frequency_cm-1": 295, "symmetry": "A2u (∥ c)", "relative_intensity": 3, "raman_active": false, "kinetic_energy": "Mg 49%, S 28%, In 16%"}, {"frequency_cm-1": 304, "symmetry": "A1g", "relative_intensity": null, "raman_active": true, "kinetic_energy": "Mg 67%, In 17%, S 16%"}, {"frequency_cm-1": 379, "symmetry": "A2u (∥ c)", "relative_intensity": 22, "raman_active": false, "kinetic_energy": "S 84%", "motion": "stretches In–S"}, {"frequency_cm-1": 406, "symmetry": "A1g", "relative_intensity": null, "raman_active": true, "kinetic_energy": "S 75%", "motion": "stretches In–S"}]}, "structure": {"cell": {"a": 3.889, "c": 15.75}, "sites": [["Mg", "2d", "1/3", "2/3", 0.1013], ["In", "2d", "1/3", "2/3", 0.6676], ["Se", "1a", 0, 0, 0], ["S", "2d", "1/3", "2/3", 0.4038], ["S", "2d", "1/3", "2/3", 0.8187]], "relaxed_in": "r²SCAN+rVV10", "starting_structure": "a calculated one, made by putting other elements into a structure from the Materials Project or the Crystallography Open Database and relaxing it with the learned potential PET-OMat"}, "ground_state": {"method": "r²SCAN+rVV10", "program": "dft", "energy_above_hull_meV_per_atom": 55, "magnetic_order": "none"}, "notes_on_the_results": {"notes": ["The Born charges, as means over directions and each element's atoms, are 2.27 for Mg, 2.69 for In, −2.42 for Se and −1.87 for S. A line's dipole needn't follow from the mean Born charges, since their principal values run from −2.40 to −1.27 for S.", "The remaining notes are on the crystal's structure and ground state.", "At its size, the gap in r²SCAN+rVV10 is typically 20 to 40% too narrow, by our tests, and can be under half the real one."]}, "run_times": {"this_property": ["r²SCAN+rVV10 finite-difference Γ-point phonons with their ground state (9 atoms, 144 k-points): 49 s on 16 vCPUs (Intel Xeon).", "r²SCAN DFPT permittivity and Born charges with their ground state (9 atoms, 144 k-points, 432-point k-mesh for the density and further k-points of its own for the field's response): 45 s on 16 vCPUs (AMD EPYC).", "Together these used 25 vCPU-minutes."]}}